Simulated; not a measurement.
{"step": "a step that breaks Hf49–O205, O147–Si187 and O262–H264 and forms O205–H264, which the search gave in place of Hf–O + H₂O → Hf–OH + H–O", "site": "one of the stack's own Hf–O bonds", "place": "0.2 Å into the orthorhombic Hf₀.₅Zr₀.₅O₂ from interface 1, orthorhombic Hf₀.₅Zr₀.₅O₂(100) under amorphous SiO₂", "stack": "orthorhombic Hf₀.₅Zr₀.₅O₂(100) on amorphous SiO₂", "model": "The clean cell has 261 atoms and is 11.3 × 11.3 Å in the plane. It repeats 13 Å of orthorhombic Hf₀.₅Zr₀.₅O₂ and 13 Å of amorphous SiO₂, with no vacuum. The periodic stack has 13 Å of orthorhombic Hf₀.₅Zr₀.₅O₂(100), at its own lattice, and 13 Å of amorphous SiO₂, with two abrupt interfaces and no hydrogen. The crystal's longest axis is normal to the interfaces, so it is polarised along them, and not across them. The glass was melted and quenched between the crystal's faces, with springs to keep the crystal whole, on the learned potential NEP89, and then annealed on the learned potential PET-MAD, while a restraint kept the layers from polarising along the normal. This one was chosen from 8 that r²SCAN relaxed, by their energies, gaps, built-in fields and odd coordinations. It was made with Hf, of which Zr then replaced half, in an ordered pattern. r²SCAN aged it by keeping whichever of 252 local disturbances lowered it, and relaxed its atoms and its period. It is one model of many possible local structures.", "method": "Plane-wave PAW DFT in our DFT code, with waves that fade out about a cutoff of 510 eV and end at 561, the one k-point (¼, ¼, ¼) and 0.01 eV of Gaussian smearing. A model of springs sketched routes for this step, with its possible partners and the sides from which they meet. PET-MAD and another learned potential followed those, and proposed 5 routes. The meta-GGA r²SCAN took a single point at each one's top, and relaxed the ends of each, with all atoms free in a fixed lattice. It ran a climbing-image nudged elastic band of five inner images on 1 of them. The screened hybrid HSE06 then relaxed that route's ends and band again. The values in the double range-separated hybrid HISS are single points on HSE06's structures. The values in r²SCAN+rVV10 and the GGA RPBE are single points on r²SCAN's structures. The periodic images of each stage's fitted dipole are removed by this study's own model of layered dielectrics. Every functional's start, top and end were solved with a search for lower electronic states. This is one step at one site of one model, and another mechanism can be lower. The energies have no vibrations, tunnelling or temperature.", "known_errors": "Against 10 measured activation energies of H₂'s reaction with dangling bonds and of the H's loss, with zero-point terms, HSE06 was 0.35 eV off on average (16% of their size). That missed our marks, but beat predicting no change between like cases. The others' mean misses were: HISS 0.36 eV (17%), r²SCAN 0.39 eV (18%). At the Si and Ge of a channel, its barriers counted from H₂ in the gas were on average 0.33 eV too low (21%), and its energies to free an H atom 0.48 eV too high (18%). Some of the measured barriers count from H₂ dissolved in the oxide, which could move that first error by 0.1 eV (6%) either way. Those are all in Si, SiGe, SiC or SiO₂, and no other material's, passivant's or step's energy was checked. In 162 cases drawn at random, a wider search from another seed found a top over 0.1 eV lower in r²SCAN for 11, by up to 1.05 eV (65% of its barrier). In 124 cases, VASP's r²SCAN barrier on the same structures differed by 0.01 eV on average (0.9%).", "notes": ["The path was begun for the named step, so a more direct one between these ends can be much lower.", "In HSE06 and r²SCAN the step between the relaxed ends differs from its name, as O147–Si187 also breaks.", "In HSE06 and r²SCAN no part of the molecule ends on the bond's own Hf49."], "conventions": "The reaction energy is the end's less the start's. Each is this route's own local minimum, with the reactants or the products side by side, and their lowest form can lie well under it. Atoms keep their numbers in the clean stack, but for added ones and the site's own H, which follow those, and z runs across the layers. Each near atom is given in one periodic image, so a bond may cross the cell's edge. An IAO charge is an atom's charge in our DFT code's intrinsic atomic orbitals.", "bonds_in_HSE06": {"broken": ["Hf49–O205", "O147–Si187", "O262–H264"], "formed": ["O205–H264"]}, "barrier_eV": {"HSE06": 0.98, "HISS": 1.06, "r²SCAN": 0.97, "r²SCAN+rVV10": 0.97, "RPBE": 0.94}, "reverse_barrier_eV": {"HSE06": 0.72, "HISS": 0.77, "r²SCAN": 0.75, "r²SCAN+rVV10": 0.73, "RPBE": 0.82}, "reaction_energy_eV": {"HSE06": 0.27, "HISS": 0.29, "r²SCAN": 0.22, "r²SCAN+rVV10": 0.24, "RPBE": 0.12}, "eV over the neutral site alone and H₂O in the gas": {"start": {"HSE06": -0.85, "HISS": -0.93, "r²SCAN": -1.04, "r²SCAN+rVV10": -1.24, "RPBE": -0.45}, "top": {"HSE06": 0.13, "HISS": 0.13, "r²SCAN": -0.07, "r²SCAN+rVV10": -0.28, "RPBE": 0.49}, "end": {"HSE06": -0.59, "HISS": -0.64, "r²SCAN": -0.82, "r²SCAN+rVV10": -1.01, "RPBE": -0.33}}, "agreement_of_the_functionals": {"spread_of_the_barrier": "0.12 eV, or 12% of HSE06's barrier", "all_give_the_reaction_energy_one_sign": true}, "paths": {"HSE06": {"distance_along_it_angstrom": [0.0, 0.83, 1.34, 2.15, 2.7, 3.31, 3.9], "uncorrected_energy_eV": [0.0, 0.03, 0.11, 0.98, 0.61, 0.37, 0.26], "lengths_angstrom": {"Hf49–O205": [2.23, 2.25, 2.28, 2.39, 2.48, 2.71, 2.92], "Hf49–O262": [3.94, 4.0, 3.92, 3.98, 4.29, 4.56, 4.77], "O147–Si187": [1.79, 1.78, 1.77, 1.8, 1.92, 2.33, 2.62], "O205–H264": [2.37, 2.38, 2.06, 1.16, 0.98, 0.98, 0.98], "O262–H264": [0.97, 0.97, 0.97, 1.29, 1.95, 2.35, 2.49]}}, "r²SCAN": {"distance_along_it_angstrom": [0.0, 0.8, 1.24, 2.08, 2.73, 3.24, 3.82], "uncorrected_energy_eV": [0.0, 0.04, 0.09, 0.96, 0.54, 0.33, 0.22], "lengths_angstrom": {"Hf49–O205": [2.23, 2.24, 2.27, 2.39, 2.52, 2.7, 2.89], "Hf49–O262": [3.94, 3.99, 3.92, 3.99, 4.35, 4.55, 4.76], "O147–Si187": [1.79, 1.79, 1.78, 1.81, 1.99, 2.37, 2.64], "O205–H264": [2.36, 2.35, 2.1, 1.17, 0.98, 0.98, 0.98], "O262–H264": [0.97, 0.97, 0.98, 1.31, 2.07, 2.36, 2.5]}}}, "hydrogen's_vibrations_in_r²SCAN": {"moving_atoms_with_all_others_held": ["H264"], "harmonic_modes_per_cm": {"start": [594, 1181, 3540], "top": ["989i", 1115, 1875], "end": [832, 1154, 3245]}, "zero_point_energy_to_add_eV": {"barrier": {"H": -0.144, "D": -0.102}, "reverse_barrier": {"H": -0.139, "D": -0.098}, "reaction_energy": {"H": -0.005, "D": -0.004}}}, "rates": {"about": "Estimates as (kT/h) exp(−barrier/kT), with any zero-point term above, and with no entropy or tunnelling. They are for atoms that already lie as at that end, so the supply of a reactant isn't in them. A barrier under 0.15 eV has none, nor has a path with no top between its ends, or an end that is held or that lies over a dip. The isotope ratio is from the harmonic partition functions of the modes above. An error of 0.1 eV is a factor of 18 at 125 °C, and of 6 at 400 °C.", "forward at 125 °C": {"log10_per_second": {"HSE06": 2.3, "HISS": 1.3, "r²SCAN": 2.5, "r²SCAN+rVV10": 2.5, "RPBE": 2.8}, "spread_in_decades": 1.5, "rate_over_that_with_D_for_every_moving_H": 3.8}, "forward at 400 °C": {"log10_per_second": {"HSE06": 6.9, "HISS": 6.3, "r²SCAN": 7.0, "r²SCAN+rVV10": 7.0, "RPBE": 7.2}, "spread_in_decades": 0.9, "rate_over_that_with_D_for_every_moving_H": 2.4}, "reverse at 125 °C": {"log10_per_second": {"HSE06": 5.6, "HISS": 4.9, "r²SCAN": 5.2, "r²SCAN+rVV10": 5.4, "RPBE": 4.3}, "spread_in_decades": 1.3, "rate_over_that_with_D_for_every_moving_H": 3.5}, "reverse at 400 °C": {"log10_per_second": {"HSE06": 8.8, "HISS": 8.4, "r²SCAN": 8.6, "r²SCAN+rVV10": 8.7, "RPBE": 8.0}, "spread_in_decades": 0.8, "rate_over_that_with_D_for_every_moving_H": 2.2}}, "electrons_in_HSE06": {"gap of orthorhombic Hf₀.₅Zr₀.₅O₂, eV": 5.57, "start": {"iao_charges": {"O262": -0.64, "H263": 0.43, "H264": 0.43, "Hf49": 1.62, "O205": -0.86}}, "top": {"iao_charges": {"O262": -0.78, "H263": 0.42, "H264": 0.4, "Hf49": 1.61, "O205": -0.83}}, "end": {"iao_charges": {"O262": -0.85, "H263": 0.42, "H264": 0.39, "Hf49": 1.6, "O205": -0.79}}}, "ends_in_HSE06": {"start": [{"atom": "O262", "bonds_angstrom": {"H264": 0.969, "H263": 0.97, "Si187": 1.919}, "bond_angles_degrees": [108.4, 109.8, 113.5]}, {"atom": "H263", "bonds_angstrom": {"O262": 0.97}}, {"atom": "H264", "bonds_angstrom": {"O262": 0.969}}, {"atom": "Hf49", "bonds_angstrom": {"O137": 1.973, "O229": 2.045, "O126": 2.111, "O132": 2.182, "O205": 2.232, "O115": 2.247}}, {"atom": "O205", "bonds_angstrom": {"Si187": 1.662, "Zr43": 2.138, "Hf49": 2.232}, "bond_angles_degrees": [99.6, 101.2, 145.0]}], "end": [{"atom": "O262", "bonds_angstrom": {"H263": 0.958, "Si187": 1.621}, "bond_angles_degrees": [117.0]}, {"atom": "H263", "bonds_angstrom": {"O262": 0.958}}, {"atom": "H264", "bonds_angstrom": {"O205": 0.98}}, {"atom": "Hf49", "bonds_angstrom": {"O137": 1.986, "O126": 2.007, "O229": 2.052, "O115": 2.147, "O132": 2.188, "O250": 2.636, "O106": 2.728}}, {"atom": "O205", "bonds_angstrom": {"H264": 0.98, "Si187": 1.689, "Zr43": 2.32}, "bond_angles_degrees": [108.5, 117.4, 123.4]}]}, "near_atoms_in_HSE06_angstrom": {"start": {"H264": [0.34, 0.79, 0.81], "O205": [0.07, -0.35, -1.25], "O262": [0.99, 0.1, 1.01], "Si187": [1.54, -0.77, -0.61], "H263": [1.72, 0.51, 1.5], "O138": [-2.02, -0.73, 0.87], "O229": [-1.74, 1.66, -0.11], "O132": [0.64, 2.25, -1.24], "Hf49": [-1.17, 1.33, -2.05], "Si176": [-2.67, 0.76, 0.84], "O199": [2.79, 0.2, -0.85], "Si159": [-2.26, -2.04, -0.02], "O239": [2.02, -2.1, 0.29], "O196": [-1.51, -2.32, -1.51], "O147": [1.85, -1.71, -2.1], "Zr43": [-0.02, -1.73, -2.88], "O137": [-2.73, 0.13, -2.03], "Si175": [0.3, 3.72, -0.57], "O237": [-1.64, -3.28, 0.83], "O115": [-0.64, 0.05, -3.81], "O193": [0.27, 3.84, 1.07], "O250": [-1.03, 4.18, -1.37], "O218": [3.21, 0.94, 3.03], "O106": [0.63, 2.32, -4.08], "O126": [-2.25, 2.7, -3.24], "Si164": [2.55, 0.72, 4.54], "Si178": [4.69, 0.76, 2.28]}, "top, those over 0.1 Å from the start": {"H264": [0.0, 0.0, 0.0], "O205": [0.06, -0.36, -1.1], "O262": [0.86, -0.11, 0.96], "Si187": [1.63, -0.84, -0.46], "H263": [1.29, 0.7, 1.24], "O199": [2.85, 0.14, -0.77], "O239": [2.09, -2.24, 0.32]}, "end, those over 0.1 Å from the start": {"H264": [-0.5, -0.49, -0.17], "O205": [0.24, -0.59, -0.8], "O262": [1.27, -0.12, 1.54], "Si187": [1.68, -0.7, 0.08], "H263": [1.17, 0.83, 1.61], "O138": [-1.95, -0.71, 0.75], "Hf49": [-1.22, 1.53, -2.18], "O199": [2.81, 0.06, -0.7], "O239": [2.1, -2.26, 0.36], "O147": [1.92, -1.91, -2.23], "Zr43": [0.1, -1.79, -2.78], "O137": [-2.72, 0.22, -2.08], "O115": [-0.51, 0.07, -3.58], "O250": [-1.05, 4.05, -1.44], "O218": [3.37, 1.01, 3.15], "O126": [-2.32, 2.77, -3.31]}}, "other_routes_in_r²SCAN": ["Its end relaxed to the start's bonds, or most of the way.", "Its end relaxed to the start's bonds, or most of the way.", "Its start relaxed to quite another structure."], "run_times": ["r²SCAN relaxation in our DFT code (261 atoms): 148 s on 16 vCPUs (AMD EPYC).", "r²SCAN single point with a search for lower states in our DFT code (261 atoms): 239 s on 16 vCPUs (AMD EPYC).", "sketches of the reaction's routes from a model of springs: 4 s on 2 vCPUs (AMD EPYC).", "searches for saddles and their ends with a learned potential, and not DFT (264 atoms): 97 s on one shared H100.", "r²SCAN single point in our DFT code, 5 runs (264 atoms): 69 to 177 s each on 16 vCPUs (AMD EPYC, Intel Xeon, Intel Xeon 6975P-C).", "r²SCAN relaxation of a reaction's end in our DFT code, 7 runs (264 atoms): 164 to 581 s each on 16 vCPUs (AMD EPYC, Intel Xeon, Intel Xeon 6975P-C).", "r²SCAN relaxation of a reaction's end in our DFT code, 3 runs (264 atoms): 15 to 22 s each on one H100.", "search of the reaction's routes with the learned potential PET-MAD (264 atoms): 1,196 s on 16 vCPUs (AMD EPYC).", "r²SCAN elastic band in our DFT code (264 atoms): 50 s on one H100.", "r²SCAN single point with a search for lower states in our DFT code, 3 runs (264 atoms): 17 to 24 s each on one H100.", "HSE06 relaxation in our DFT code (261 atoms): 552 s on 16 vCPUs (AMD EPYC).", "HSE06 single point with a search for lower states in our DFT code (261 atoms): 51 s on one H200.", "HSE06 relaxation of a reaction's end in our DFT code, 2 runs (264 atoms): 25 to 32 s each on one H100.", "HSE06 elastic band in our DFT code (264 atoms): 134 s on one H100.", "HSE06 single point with a search for lower states in our DFT code, 3 runs (264 atoms): 56 to 59 s each on one H100.", "HISS single point with a search for lower states in our DFT code, 4 runs (261 to 264 atoms): 76 to 130 s each on one H100.", "RPBE single point with a search for lower states in our DFT code, 3 runs (264 atoms): 11 to 17 s each on one H100.", "RPBE single point with a search for lower states in our DFT code (261 atoms): 141 s on 16 vCPUs (AMD EPYC).", "r²SCAN+rVV10 single point with a search for lower states in our DFT code, 3 runs (264 atoms): 15 to 19 s each on one H100.", "r²SCAN+rVV10 single point with a search for lower states in our DFT code (261 atoms): 335 s on 16 vCPUs (Intel Xeon).", "r²SCAN displacements of hydrogen in our DFT code, 3 runs (264 atoms): 302 to 1,079 s each on 16 vCPUs (AMD EPYC, Intel Xeon)."]}